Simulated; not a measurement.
{"formula": "Ba3Fe3O8", "space_group": "Amm2", "property": "orbital make-up of the electronic states", "method": {"name": "r²SCAN+U (U = 2.5 eV on Fe), with Löwdin's projections of the states", "program": "our DFT code", "known_error": "In our tests on eleven compounds of Cr to Ni, VASP's U, which acts on other orbitals than our DFT code's, gave the d states 1 to 9 points more of the valence edge, in one made the lowest empty state another band's, and moved the d states' centre up by up to 0.4 eV and the anion's p down by up to 0.6 in the five where those were compared, while another choice of orbitals often changes a share by 10 to 60% of itself."}, "notes": ["Our DFT code projects the states on free atoms' orbitals, made orthogonal by Löwdin's method, and our own script averages over energy, so counts and shares are approximate.", "A shell's centre is the mean energy of the middle 80% of its filled states, over all its element's atoms, and its marks are the means around their 10% and 90% points. Its count includes its share of the bonds, so a formally empty shell has one too.", "What a shell has below the lowest energy that is counted, as in the 2s bands of N, O and F, is left out, so its count can be short.", "Energies are from the Fermi level, and states are counted down to −12 eV, or −17 for Ba 5p. A shell may have gaps between its marks, so its centre is a mean and needn't be a level. Weight in a distant band can pull a mark far out, and the centre too.", "The U lowers the filled states of the shell that it acts on and raises the empty ones, so these figures depend on its size.", "Densities of states are of both spins, and are converged to about 5%, except beside narrow peaks and in dips. Those at the Fermi level are averaged over about 0.1 eV, so beside a steep edge they take in its tail.", "The rest of the states lies in shells that aren't named, such as most elements' outer s, or in no orbital, as between the atoms. Most metals' empty p shells aren't projected on, so their neighbours' counts and shares take in part of that weight.", "The empty d shell of Ba is projected on for the shares, and not for the counts.", "The d shell of Ba is wide enough to take in part of the neighbours' states, so its weight at the Fermi level can be too high.", "These states are calculated without spin–orbit coupling, which would split Ba 5p.", "The remaining notes are on the crystal's structure and ground state.", "r²SCAN+U can choose the wrong magnetic order, or give one to a crystal that really has none."], "caution": "The crystal's structure or ground state is in some doubt; see the notes after the results.", "structure": {"cell": {"a": 13.991, "b": 5.706, "c": 10.031}, "sites": [["Ba", "2a", 0, 0, 0], ["Ba", "2b", 0.5, 0, 0.0032], ["Ba", "4c", 0.1472, 0, 0.6677], ["Ba", "4c", 0.3368, 0, 0.3268], ["Fe", "4c", 0.0943, 0, 0.3372], ["Fe", "4c", 0.2384, 0, 0.0166], ["Fe", "4c", 0.4105, 0, 0.6374], ["O", "2a", 0, 0, 0.4897], ["O", "2b", 0.5, 0, 0.4897], ["O", "4c", 0.1652, 0, 0.1695], ["O", "4d", 0, 0.231, 0.265], ["O", "4e", 0.5, 0.2137, 0.7336], ["O", "8f", 0.1801, 0.2422, 0.9105], ["O", "8f", 0.3344, 0.248, 0.0835]], "relaxed_in": "r²SCAN+U (U = 2.5 eV on Fe)", "starting_structure": "a calculated one from the Materials Project"}, "values": {"filled_shells": {"Ba 5p": {"electrons_per_atom": 5.9, "centre_eV": -11.65, "lower_mark_eV": -12.2, "upper_mark_eV": -10.4}, "Fe 3d": {"electrons_per_atom": 5.7, "centre_eV": -6.16, "lower_mark_eV": -7.5, "upper_mark_eV": -2.4}, "O 2p": {"electrons_per_atom": 5.2, "centre_eV": -2.99, "lower_mark_eV": -5.8, "upper_mark_eV": -1.3}}, "states_at_the_fermi_level_per_eV_per_atom": 0.058, "mean_states_per_eV_per_atom_in_ranges_from_the_fermi_level": {"−1.5 to 0 eV": 0.31, "−0.3 to 0 eV": 0.051, "0 to 0.3 eV": 0.15, "0 to 1.5 eV": 0.16}, "shares_at_the_fermi_level_percent": {"O 2p": 70, "Fe 3d": 23, "Ba 5d": 3, "the rest": 4}, "states_at_the_fermi_level_per_eV_per_atom_of_its_element": {"Ba 5d": 0.008, "Fe 3d": 0.063, "O 2p": 0.071}}, "ground_state": {"method": "r²SCAN+U", "program": "our DFT code", "energy_above_hull_meV_per_atom": 62, "magnetic_order": "ferrimagnetic"}, "notes_on_the_results": {"notes": ["Within 1.5 eV of the Fermi level the density of states, per eV and atom and averaged over about 0.1 eV, is highest (0.82) at the lower end of that range. Within 1.5 eV of the Fermi level it is lowest (0.037) at +0.50 eV.", "The remaining notes are on the crystal's structure and ground state.", "Another structure of this formula, one from the Materials Project in space group Pmma, lies 27 meV per atom below the crystal.", "In its magnetic order, a distortion strains the crystal by up to 0.2% and shifts atoms by up to 0.09 Å, which is averaged out in the structure that is given.", "The electrons with a U may settle in several states, and this is the lowest that a search found in this cell.", "The crystal comes out as a metal with its U, which suits insulators: a U favours moments, and an order of charges or orbitals that would open a gap can be missed."]}, "run_times": {"this_property": ["Our DFT code, r²SCAN+U single point with density of states, 2 runs (28 atoms, 147 k-points, 845-point k-mesh for the density of states, spin-polarised): 8.3 to 10 min each on 16 vCPUs (AMD EPYC).", "Of these, the runs added for the analysis of the shells (methods run: r²SCAN+U) used 2.2 vCPU-hours.", "Of these, the runs added for the analysis of the Fermi level (methods run: r²SCAN+U) used 2.7 vCPU-hours.", "A calculation may also rest on runs that weren't added for it."]}}